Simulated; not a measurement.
{"formula": "AgBi4F13", "space_group": "I-4", "property": "relaxed structure and formation energy", "method": {"name": "r²SCAN", "program": "dft", "known_error": "On oxides and halides in our tests, it missed measured formation enthalpies by 0.07 eV per atom and volumes by 1% on average. Its competing phases and elements may have used any of our builds. Put on one zero, their energies agreed within 0.13 meV per atom in nine of ten, but about one magnetic run in fifty ended in another state."}, "notes": ["A learned potential took the relaxation's first steps, and DFT finished it. No distortion of lower symmetry was looked for, except any that an order of spins or orbitals brings, so the crystal may be unstable against one.", "The values with spin–orbit coupling rest on a further run, with no atom moved. All the others leave it out. In our tests on four compounds of Pb, formation energies lay 0.12 eV per atom below measured enthalpies on average without the coupling, and 0.03 below with it.", "The hull is built from a list of measured and predicted phases of these elements, in the same method. Most of those were relaxed by a learned potential and then loosely by DFT, which in a few left the potential's cell as it was.", "In our tests the cohesive energies of 22 transition metals missed by 0.4 eV per atom on average, and a compound carries its elements' errors in proportion.", "Without spin–orbit coupling, which lowers free atoms of Tl, Pb, Bi and Po, the cohesive energy is too high.", "A label such as F1 counts that element's sites, in the structure's order.", "The formation energy is relative to fcc Ag, rhombohedral Bi and F₂ molecules.", "Our list of phases has no other structure of this formula, so none was compared.", "r²SCAN puts Cu's and Ag's filled d levels too high, so such a compound's gap is typically 1 to 2 eV too narrow, and can close.", "With spin–orbit coupling a gap in r²SCAN is usually too narrow, so it needn't be nearer the real one than the gap without."], "structure": {"cell": {"a": 9.093, "c": 6.043}, "sites": [["Ag", "2a", 0, 0, 0], ["Bi", "8g", 0.0618, 0.2976, 0.5095], ["F", "2c", 0, 0.5, 0.25], ["F", "8g", 0.0665, 0.3588, 0.8935], ["F", "8g", 0.0834, 0.8588, 0.6871], ["F", "8g", 0.1204, 0.7704, 0.2765]], "relaxed_in": "r²SCAN", "before_relaxation": {"source": "a guess, made by putting other elements into another crystal's structure, and relaxing or resizing it with learned potentials", "space_group": "I-4", "cell": {"a": 9.085, "c": 6.031}, "sites": [["Ag", "2a", 0, 0, 0], ["Bi", "8g", 0.0638, 0.298, 0.5098], ["F", "2c", 0, 0.5, 0.25], ["F", "8g", 0.0662, 0.3589, 0.895], ["F", "8g", 0.085, 0.8565, 0.6897], ["F", "8g", 0.1191, 0.7712, 0.2749]]}}, "values": {"formation_energy_eV_per_atom": -2.462, "energy_above_hull_meV_per_atom": 0, "cohesive_energy_eV_per_atom": 3.76, "band_gap_eV": 4.33, "gap_is_direct": false, "least_direct_gap_eV": 4.38, "density_g_per_cm3": 7.91, "volume_Å3_per_atom": 13.88, "magnetic_order": "none", "formation_energy_with_spin_orbit_eV_per_atom": -2.327, "band_gap_with_spin_orbit_eV": 3.49, "least_direct_gap_with_spin_orbit_eV": 3.51, "dimensions_of_bonding": 3, "is_polar": false, "nearest_neighbours_Å": {"Bi–F": 2.22, "Ag–F": 2.41}, "neighbours": {"Ag": "8 F (4 at 2.41 and 4 at 2.89 Å) [4 more F at 3.38 Å]", "Bi": "9 F at 2.22 to 2.67 Å", "F1": "4 Bi at 2.48 Å", "F2": "3 Bi (1 at 2.30, 1 at 2.39 and 1 at 2.62 Å)", "F3": "2 Bi at 2.22 and 2.39 Å and 1 Ag at 2.41 Å", "F4": "3 Bi (1 at 2.26, 1 at 2.57 and 1 at 2.67 Å) and 1 Ag at 2.89 Å"}, "shortest_distances_of_other_pairs_Å": {"Bi–Bi": 3.85}, "lowest_mixture_of_other_formulas": [{"formula": "BiF3", "space_group": "Pnma", "share_of_atoms": 0.844, "formation_energy_eV_per_atom": -2.612, "structure_is_from": "the Materials Project"}, {"formula": "Ag5BiF8", "space_group": "I-4", "share_of_atoms": 0.156, "formation_energy_eV_per_atom": -1.577, "structure_is_by_analogy": true}], "energy_above_that_mixture_meV_per_atom": -11}, "notes_on_the_results": {"notes": ["Through its 8 F, Ag shares edges with 8 Bi, and corners with 4 Bi. Through its 9 F, Bi shares a face with 1 Bi, edges with 2 Ag and 6 Bi, and corners with 1 Ag and 2 Bi.", "The relaxed crystal is itself among the listed phases, one built by analogy with a form of TlSb₄F₁₃.", "No moments survive from a start with parallel spins.", "The band gap is indirect, from the zone-boundary point k = (0.5, 0.5, 0) to a point near k = (0.04, 0.04, 0.63). The least direct gap lies at a point near k = (0.83, 0.17, 0.33). Here k is in the reciprocal axes of the conventional cell."]}, "run_times": {"relaxation_and_ground_state": ["The learned potential PET-MAD, first guess at the structure, which DFT may not use (18 atoms): 15 s on 4 vCPUs (AMD EPYC).", "r²SCAN single point, 3 runs (18 atoms): from 10 s (32 k-points) to 24 s (160 k-points) on 4 vCPUs (AMD EPYC), summing to 57 s.", "r²SCAN relaxation (18 atoms, 45 k-points, 6 steps): 24 s on 4 vCPUs (AMD EPYC).", "r²SCAN single point with band energies (18 atoms, 45 k-points, bands at 43 k-points): 9 s on 16 vCPUs (AMD EPYC).", "r²SCAN single point with band energies (18 atoms, 45 k-points, bands at 24 k-points): 20 s on 4 vCPUs (AMD EPYC).", "r²SCAN+SOC single point with band energies, 2 runs (18 atoms, 32 k-points): 17 s (bands at 12 k-points) and 21 s (with a search for the band edges over many further k-points) on 16 vCPUs (AMD EPYC).", "Together these used 20 vCPU-minutes."]}}